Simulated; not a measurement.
{"reaction": "MgCpMe → MgCp + Me", "what": "Loss of Me from (cyclopentadienyl)(methyl)magnesium as a radical, in the gas", "ligands": {"Cp": "cyclopentadienyl", "Me": "methyl"}, "about": "Each species is calculated as one uncharged molecule in vacuum, in its lowest form found, whatever its form in a real solid, liquid or vapour. Molecules are chosen to fill series, and some have never been made.", "series": ["Loss of X from MgCpX as a radical, in the gas", "Loss of Me from MgMeZ as a radical, in the gas"], "method": {"program": "The DFT code, in Gaussian basis sets, with all electrons and scalar relativity (X2C).", "structures": "Shapes, conformers and spins were searched with the learned potential OrbMol-v2. The lowest few of each spin were then relaxed in PBE0-D3(BJ), which also gave the harmonic vibrations. That used x2c-TZVPPall on C and H, and the energies' basis on other atoms.", "energies": "Single points on those structures, each with a search for lower electronic states, in x2c-TZVPPall (quadruple zeta from K on) with added diffuse functions, and with no counterpoise correction. Open shells are unrestricted, and so is a singlet where that lowers it. Each species has the spin that is lowest in ωB97M-V, which is the main method. ωB97M(2) is a double hybrid.", "CCSD(T)": "On restricted Hartree–Fock orbitals, in x2c-TZVPPall, plus MP2's change on going to x2c-QZVPPall with added diffuse functions. Hf to Hg instead have cc-pwCVTZ-PP and cc-pwCVQZ-PP, with core potentials. The valence is correlated, with any shells just under it, and the rest is frozen. It isn't extrapolated to a complete basis.", "thermal_terms": "An ideal gas at 1 bar, of rigid rotors with PBE0-D3(BJ)'s unscaled harmonic vibrations. The entropy of modes under about 100 cm⁻¹ is damped by Grimme's formula. Only one conformer counts, so entropies and free energies of floppy molecules are rough. All the methods share these terms, and the spin–orbit shift.", "charges_and_bond_orders": "Intrinsic charges and spin populations come from the DFT code's own form of intrinsic atomic orbitals, and bond orders are Wiberg–Mayer indices in similar orbitals.", "spin_orbit_coupling": "Only degenerate radicals' first-order lowering is counted, from their PBE0 orbitals, or for a free atom from the DFT code's built-in PBE atom."}, "check_against_measurements": "This reaction counts as unchecked, as the check had too few cases like it. On 36 measured main-group bond enthalpies (nearly all to H, halogens or alkyls, and none of them to Ga or In), ωB97M-V is off by a mean of 10 kJ/mol (3.1%), and passes the marks that were set beforehand.", "check_of_the_search": "Of 139 random reactions that were searched again, with 2.5 times the effort and other random starts, 0 of 263 species and 2 of 32 saddles came out over 4 kJ/mol lower. The largest fall in a barrier was 41 kJ/mol (13%). The reaction enthalpies moved by a mean of 0.1 kJ/mol (0.04%). That leaves out 1 whose repeat hadn't ended.", "products_less_reactants": {"enthalpy_at_298_K_kJ_per_mol": {"ωB97M-V": 283.8, "PBE0-D3(BJ)": 258.6, "r²SCAN-D4": 246.2, "ωB97M(2)": 266.3, "CCSD(T)": 270.1}, "agreement": "The 5 values agree on its sign. They span 38 kJ/mol, or 13% of ωB97M-V's.", "its_parts_kJ_per_mol": {"ωB97M-V electronic energy": 293.8, "spin–orbit shift": 0.0, "PBE0-D3(BJ) zero-point energy": -12.6, "heating to 298 K": 2.6}, "PBE0-D3(BJ)_entropy_at_298_K_J_per_mol_K": 134, "ωB97M-V_Gibbs_energy_at_1_bar_kJ_per_mol": {"298 K": 244, "500 K": 214, "700 K": 185}, "D3(BJ)_dispersion's_part_of_PBE0's_value_kJ_per_mol": 5.0}, "the_broken_bond_in_PBE0-D3(BJ)": {"ligand": "Me", "distances_Å": {"Mg–C": 2.077}, "bond_order": 0.61, "relaxed_force_constant_N_per_m": 163, "ligand's_intrinsic_charge_e": -0.63, "ligand's_Bader_charge_e": -0.76, "electronic_energy_to_part_the_unrelaxed_fragments_kJ_per_mol": 307, "their_relaxation_afterwards_kJ_per_mol": {"the rest": 0, "the ligand": -39}}, "ceilings_on_the_rate": {"method": "A rough ceiling, as no path was searched: the equilibrium constant, times the rate at which the two products would rejoin if every collision of hard spheres 5 Å across did so, and at most kT/h. A barrier to rejoining, a change of spin or the need to line up makes the real rate lower, perhaps by powers of ten. It's the forward rate alone, in the high-pressure limit, so a small molecule at a reactor's pressure can be far slower, and a surface far faster. The rates aren't checked against measurements, and an error of 10 kJ/mol changes one 8-fold at 300 °C. The methods share their entropies, whose error can be tenfold too, and isn't in the spread.", "200 °C": {"log10_of_the_rate_per_s": {"ωB97M-V": -14.1, "PBE0-D3(BJ)": -11.3, "r²SCAN-D4": -9.9, "ωB97M(2)": -12.2, "CCSD(T)": -12.6}, "spread_across_methods_in_powers_of_ten": 4.2, "in_ωB97M-V": {"set_by": "the products' parting", "ΔH_kJ_per_mol": 283, "log10_of_the_prefactor_of_exp(−ΔH/RT)_per_s": 17.2}}, "300 °C": {"log10_of_the_rate_per_s": {"ωB97M-V": -8.6, "PBE0-D3(BJ)": -6.3, "r²SCAN-D4": -5.2, "ωB97M(2)": -7.0, "CCSD(T)": -7.4}, "spread_across_methods_in_powers_of_ten": 3.4, "in_ωB97M-V": {"set_by": "the products' parting", "ΔH_kJ_per_mol": 282, "log10_of_the_prefactor_of_exp(−ΔH/RT)_per_s": 17.1}}, "400 °C": {"log10_of_the_rate_per_s": {"ωB97M-V": -4.7, "PBE0-D3(BJ)": -2.8, "r²SCAN-D4": -1.8, "ωB97M(2)": -3.4, "CCSD(T)": -3.7}, "spread_across_methods_in_powers_of_ten": 2.9, "in_ωB97M-V": {"set_by": "the products' parting", "ΔH_kJ_per_mol": 281, "log10_of_the_prefactor_of_exp(−ΔH/RT)_per_s": 17.1}}}, "species": [{"species": "MgCpMe", "name": "(cyclopentadienyl)(methyl)magnesium", "formula": "C6H8Mg", "spin": "singlet", "starts_relaxed": {"by the learned potential": 24, "by DFT, until clearly higher": 1}, "in_PBE0-D3(BJ)": {"bonds_to_the_centre": [{"ligand": "Cp", "count": 1, "binds": "by 5 of its 5 possible donor atoms", "distances_Å": {"Mg–C": [2.324, 2.324, 2.325, 2.325, 2.326]}, "sum_of_those_bonds'_orders": 0.27, "ligand's_intrinsic_charge_e": -0.92}, {"ligand": "Me", "count": 1, "distances_Å": {"Mg–C": 2.077}, "bond_order": 0.61, "relaxed_force_constant_N_per_m": 163, "ligand's_intrinsic_charge_e": -0.63}], "angles_degrees": {"C–Mg–Cp": [180]}, "centre's_charge_e": {"intrinsic": 1.55, "Bader": 1.62}, "dipole_moment_D": 0.72, "highest_filled_level_eV": -6.88, "orbital_gap_eV": 6.43, "zero_point_energy_kJ_per_mol": 310.2, "entropy_at_298_K_J_per_mol_K": 355, "strongest_harmonic_infrared_bands_[cm⁻¹,km/mol]": [[566, 93], [598, 61], [802, 264], [1033, 51], [3111, 34]], "atoms_Å": "Mg 0.000 0.000 0.000; C -1.020 -0.808 -1.928; C 0.316 -1.274 -1.919; C 1.172 -0.151 -2.001; C 0.365 1.009 -2.061; C -0.989 0.603 -2.016; H -1.907 -1.423 -1.895; H 0.627 -2.308 -1.879; H 2.251 -0.176 -2.035; H 0.720 2.026 -2.149; H -1.849 1.255 -2.064; C 0.030 0.122 2.073; H 0.231 1.140 2.416; H 0.802 -0.523 2.502; H -0.926 -0.184 2.509"}}, {"species": "MgCp", "name": "(cyclopentadienyl)magnesium", "formula": "C5H5Mg", "spin": "doublet", "⟨S²⟩_in_ωB97M-V": 0.75, "starts_relaxed": {"by the learned potential": 24, "by DFT, until clearly higher": 1}, "in_PBE0-D3(BJ)": {"bonds_to_the_centre": [{"ligand": "Cp", "count": 1, "binds": "by 5 of its 5 possible donor atoms", "distances_Å": {"Mg–C": [2.349, 2.349, 2.351, 2.352, 2.353]}, "sum_of_those_bonds'_orders": 0.27, "ligand's_intrinsic_charge_e": -0.94}], "centre's_charge_e": {"intrinsic": 0.94, "Bader": 0.89}, "centre's_intrinsic_spin_population": 0.94, "dipole_moment_D": 0.46, "highest_filled_level_eV": -4.89, "orbital_gap_eV": 2.96, "zero_point_energy_kJ_per_mol": 219.4, "entropy_at_298_K_J_per_mol_K": 295, "strongest_harmonic_infrared_bands_[cm⁻¹,km/mol]": [[383, 48], [802, 247], [1033, 30], [1156, 8], [1470, 5]], "atoms_Å": "Mg 0.000 0.000 0.000; C -0.815 2.184 -0.316; C 0.221 2.251 0.643; C 1.426 1.867 0.013; C 1.135 1.562 -1.337; C -0.250 1.758 -1.540; H -1.852 2.436 -0.150; H 0.114 2.563 1.672; H 2.402 1.834 0.474; H 1.850 1.255 -2.087; H -0.779 1.628 -2.472"}}, {"species": "Me", "name": "methyl radical", "formula": "CH3", "smiles": "[CH3]", "spin": "doublet", "⟨S²⟩_in_ωB97M-V": 0.753}], "run_times": ["search over shapes, conformers and spins, with the learned potential OrbMol-v2, 3 runs (4 to 15 atoms): 14 to 34 s each on 4 vCPUs (AMD EPYC).", "PBE0-D3(BJ) relaxations and vibrations, in the DFT code (15 atoms): 77 s on 8 vCPUs (AMD EPYC).", "single points in four functionals, with PBE0's charges and bond orders, in the DFT code (15 atoms): 80 s on 8 vCPUs (AMD EPYC).", "PBE0-D3(BJ) relaxations and vibrations, in the DFT code, 2 runs (4 to 11 atoms): 14 to 46 s each on 4 vCPUs (AMD EPYC, Intel Xeon).", "single points in four functionals, with PBE0's charges and bond orders, in the DFT code, 2 runs (4 to 11 atoms): 15 to 67 s each on 4 vCPUs (AMD EPYC).", "CCSD(T) in a triple-zeta basis, and MP2 in a quadruple-zeta one, in the DFT code, 2 runs (11 to 15 atoms): 78 to 84 s each on 16 vCPUs (AMD EPYC).", "CCSD(T) in a triple-zeta basis, and MP2 in a quadruple-zeta one, in the DFT code (4 atoms): 4 s on 4 vCPUs (AMD EPYC).", "PBE0-D3(BJ) single points of the two unrelaxed fragments, in the DFT code (11 atoms): 9 s on 4 vCPUs (AMD EPYC)."]}